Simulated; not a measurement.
{"formula": "Cs5OBrCl2", "space_group": "Immm", "property": "spin–orbit splittings at the band edges", "method": {"name": "r²SCAN with spin–orbit coupling", "program": "dft", "known_error": "In our tests on 11 semiconductors with no atom heavier than tellurium, r²SCAN's split-off energies were typically 5% under the measured ones (in Carrier and Wei, arXiv:cond-mat/0403409), while its gaps are usually too narrow, and its spin splittings have had only one test against measurement (Sakano et al., arXiv:1205.3005)."}, "notes": ["The bands, and so the gap, were made self-consistent with spin–orbit coupling, with no atom moved.", "The crystal has an inversion, which with time reversal keeps every level twofold, so no band's spins are split.", "Coordinates of k are in the reciprocal axes of the conventional cell."], "caution": "The crystal's structure or ground state is in some doubt; see the notes after the results.", "values": {"r²SCAN_gap_without_the_coupling_eV": 1.19, "r²SCAN_gap_with_the_coupling_eV": 1.2, "valence_top_at": "zone-boundary point k = (0, 0.5, 0.5)", "conduction_bottom_at": "Γ", "valence_spin_splitting_meV": 0, "valence_spin_splitting_coefficient_α_eV_Å": 0, "conduction_spin_splitting_meV": 0, "conduction_spin_splitting_coefficient_α_eV_Å": 0}, "structure": {"cell": {"a": 5.543, "b": 7.87, "c": 16.663}, "sites": [["Cs", "2a", 0, 0, 0], ["Cs", "8l", 0, 0.2548, 0.3761], ["O", "2b", 0, 0.5, 0.5], ["Br", "2d", 0.5, 0, 0.5], ["Cl", "4i", 0, 0, 0.203]], "relaxed_in": "r²SCAN+rVV10", "starting_structure": "a calculated one from the Alexandria database"}, "ground_state": {"method": "r²SCAN+rVV10", "program": "dft", "energy_above_hull_meV_per_atom": 62, "magnetic_order": "none"}, "notes_on_the_results": {"notes": ["Without the coupling, neither edge is a threefold level that lies clear of the other bands, so no split-off energy is given.", "The remaining notes are on the crystal's structure and ground state.", "At its size, the gap in r²SCAN+rVV10 is typically 20 to 40% too narrow, by our tests, and can be under half the real one."]}, "run_times": {"this_property": ["r²SCAN single point, 2 runs (9 atoms): 9 s (24 k-points) and 17 s (120 k-points) on 4 vCPUs (Intel Xeon).", "r²SCAN single point with band energies, 2 runs (9 atoms, 24 k-points): 7 s (bands at 16 k-points) and 28 s (bands at 46 k-points) on 4 vCPUs.", "r²SCAN+SOC single point with band energies (9 atoms, 24 k-points, with a search for the band edges over many further k-points): 14 s on 16 vCPUs (Intel Xeon).", "Together these used 7.8 vCPU-minutes."]}}